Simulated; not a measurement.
{"formula": "Ba3HfF10", "space_group": "Cmcm", "property": "point defect", "of": {"defect": "Ba on Hf's site"}, "method": {"name": "HSE06 supercell at one k-point, with the atoms held where r²SCAN left them after a search in PBEsol, and corrected for its size", "program": "VASP 6.6.1, with our DFT code for the band gap and the permittivities, and pydefect 0.10.1 for the correction"}, "notes": ["Charges from +4 to −2 were calculated, in a supercell of 56 atoms whose images lie 10.6 Å apart. There, at one mean-value k-point, away from Γ, VASP relaxed 27 defect structures with PBEsol, and then, with r²SCAN, the best at each charge that the defect held. A relaxation stops, often at its first step in the second functional, once it is predicted to gain under 4 meV more in the first or 8 meV in the second, and that gain is counted. One that runs out of steps may have up to 50 meV left. The size correction (after Kumagai and Oba) uses a static permittivity of 8.1 to 13.9 by axis.", "VASP then ran HSE06 on six of the defect's structures and on the perfect cell, with the atoms held. Those are the states that were stable in r²SCAN or might become so, and the hybrid hasn't tested any other charge. The valence-band top is the perfect cell's highest level, moved by r²SCAN's step from its k-point to the true top, and the gap of 9.0 eV is HSE06's by our DFT code. These values leave out spin–orbit coupling, which hardly changes the ground state's gap.", "The remaining notes are on the crystal's structure and ground state.", "The gap of a halide in r²SCAN is typically 25 to 35% too narrow, by our tests."], "caution": "Some of these results are doubtful; see the notes after them.", "structure": {"cell": {"a": 10.964, "b": 13.302, "c": 6.084}, "sites": [["Ba", "4c", 0, 0.1117, 0.25], ["Ba", "8g", 0.2133, 0.3884, 0.25], ["Hf", "4c", 0, 0.68, 0.25], ["F", "8e", 0.1387, 0, 0], ["F", "8f", 0, 0.3976, 0.0394], ["F", "8g", 0.1621, 0.5961, 0.25], ["F", "16h", 0.1165, 0.2315, 0.5412]], "relaxed_in": "r²SCAN", "starting_structure": "a guess, made by putting other elements into another crystal's structure, and relaxing or resizing it with learned potentials"}, "values": {"stable_charges": null, "transition_levels": null}, "ground_state": {"method": "r²SCAN", "program": "our DFT code", "energy_above_hull_meV_per_atom": 4, "magnetic_order": "none"}, "notes_on_the_results": {"notes": ["Its levels in HSE06 aren't settled, since not every run finished soundly.", "Counting from the valence-band top, the study from r²SCAN's energies, in the same gap, has (+3/+1) at 1.20 eV; (+1/0) at 1.43 eV; (0/−1) at 1.63 eV; (−1/−2) at 2.12 eV. Not all of that study's levels are settled.", "These further numbers aren't settled. By HSE06's own states, at +3, +1, 0, −1 and −2, (+3/+1) lies 1.03 eV above the valence-band top, (+1/−1) lies 1.38 eV above the valence-band top and (−1/−2) lies 1.49 eV above the valence-band top."], "on_the_method": {"known_error": "This sort of defect wasn't checked systematically, but donors' levels deeper than 0.1 eV were 0.3 eV from measured ones on average, and anion vacancies' 0.5 eV."}}, "run_times": {"this_property": ["Our DFT code, r²SCAN single point (28 atoms, 24 k-points): 13 s on 4 vCPUs (AMD EPYC).", "Our DFT code, HSE06 single point with band energies (28 atoms, 3×3×3 k-mesh, bands at 1 k-point): 2.8 min on 16 vCPUs (AMD EPYC).", "Our DFT code, r²SCAN single point with band energies (28 atoms, 54 k-points, bands at 4 k-points): 26 s on 4 vCPUs (AMD EPYC).", "Our DFT code, r²SCAN DFPT Γ-point phonons, permittivity and Born charges with their ground state (28 atoms, 24 k-points, further k-points of its own for the field's response): 64 s on 16 vCPUs (AMD EPYC).", "pydefect, finite-size charge corrections, 40 runs: 2 to 3 s each on 4 vCPUs (AMD EPYC), summing to 98 s.", "Its runs, timed or not, include those on the perfect crystal, and the semilocal search for the defect's structures."]}}